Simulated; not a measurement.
{"material": "amorphous SiO₂/largely crystalline HfO₂ with an oxide layer of 50% Dy and 50% Sn", "family": "dipole layers between amorphous silica and largely crystalline hafnia", "design": {"dopant": "Sn", "codopant": "Dy", "share": 50}, "added_cations_1e14_per_cm2": {"Dy": 3.63, "Sn": 3.63}, "method": "Learned potentials made this structure. NEP89 quenched the two films, and PET-MAD relaxed them, and then, with every mass set to 25 u, melted the middle of the stack at 5000 K, held it at 3200 K for 4.5 ps, cooled it to 1400 K in 9 ps and then to 100 K, and relaxed it. r²SCAN in our DFT code at 500 eV (PAW, Γ point, dipole correction) then relaxed it for up to 12 steps, towards 0.12 eV/Å. Atoms tagged 0 stayed where the potentials put them, and those tagged 2 moved as one body. The undoped stacks' and crystalline oxides' values were calculated beforehand in our DFT code, with the same PAW files. A threshold shift is the vacuum step of a blank, which is the same stack with a layer of HfO₂, less this stack's. The learned potential is poor for open 4f shells, so it melted Y in place of Dy, and only the DFT relaxation tells the two apart. There Dy is trivalent, with its 4f electrons held in the core, so their levels are left out of the gap.", "check_against_measurements": "This method missed its check: for six elements, differences between mean shifts were 0.32 V off, where 0.25 was allowed and predicting no change gives 0.44. That supports a large change's direction, and not its size. The other quantities are unchecked. Measured with Dy alone, in other stacks: about −0.25 V from a 1 nm cap, of which an unknown share reached the interface (Van Elshocht et al., Journal of Vacuum Science and Technology B 27, 209, 2009). No measured shift was compared for Sn.", "limits": "There is no silicon channel, gate metal or fixed charge, and the layer was put at the interface by hand. The potentials have no explicit long-range electrostatics. PET-MAD's energies favour large dipoles more than r²SCAN's do, so it probably exaggerates differences between layers. The slab's free faces can set its gap. The melt's height is fixed by an assumed volume for each oxide, which the added thickness mostly repeats.", "note": "This is one small glass. Its step scatters from glass to glass by 0.6 to 1.2 V, depending on the layer, so only the mean of many is a prediction. A state's shares are as our DFT code divides it among the atoms, and another division would give other shares.", "caution": "Some of these results are doubtful; see the notes after them.", "zero_of_the_shifts": "The blank only adds HfO₂ to HfO₂, which should shift nothing, yet its vacuum step lies 0.26 ± 0.05 V from that of the stack with no layer, for an unknown cause. So the zero of these shifts is unsure by about that much, and those from the blank were mostly more negative than the measured ones. This layer's mean shift is negative from the blank and positive from the stack with no layer, so the calculation doesn't show which way it moves a threshold.", "threshold_shift_of_all_cells_V": {"mean": -0.231, "standard_error": 0.069, "cells": 121, "mean_from_the_stack_with_no_layer": 0.03}, "r2SCAN": {"vacuum_step_hafnia_less_silica_eV": -1.804, "slab_gap_eV": 2.041, "highest_filled_state_shares": {"O": 0.95, "Si": 0.04, "Hf": 0.0, "Sn": 0.0, "Dy": 0.01}, "lowest_empty_state_shares": {"O": 0.55, "Si": 0.02, "Hf": 0.04, "Sn": 0.38, "Dy": 0.01}, "threshold_shift_V": -0.123, "largest_force_left_eV_per_angstrom": 1.482, "dopants": {"Dy": {"effective_coordination_number": 5.45, "oxygen_bond_angstrom": 2.278, "share_of_its_oxygens_on_Si": 0.61, "share_of_its_oxygens_on_Hf": 0.33}, "Sn": {"effective_coordination_number": 4.8, "oxygen_bond_angstrom": 2.014, "share_of_its_oxygens_on_Si": 0.25, "share_of_its_oxygens_on_Hf": 0.7}}, "Si_O_Si_bridges": 41, "oxygens_on_one_Si": 14, "O_O_bonds": 0}, "structure_from_the_learned_potentials": {"cell_angstrom": [10.5, 10.5, 29.0], "elements": "O O O O Si O O Si Si Si O O Si O O O O Si Si O O O O O Si Si O Si O O O O O Si Si Si O Si Si Si Si O O O O O O Si O O O O O O O O O O Si Si Si O O Si O O Si O O O Si O O O O O Hf O O Hf O O O O Hf O O O O O O O Hf O Hf O Hf O O Hf O O Hf Hf Hf Hf O Hf Hf O O Hf O O Hf O O O O O O Hf Hf O Hf O O O O O Hf Hf Hf O O Hf O Hf O O Hf O O O Sn O Dy O O O Sn O Dy O O Sn Sn O Dy O O O O O Dy O", "tags": "1011010000011000100100010110010101111111100011011001010111101110100100012111122221221221111122111222111211122112121221212111211212122222122112221111111111111111111111", "positions_angstrom": [[1.468, 5.81, 10.516], [8.428, 9.501, 7.295], [1.407, 2.544, 9.342], [1.697, 7.656, 12.941], [6.46, 1.243, 5.819], [7.709, 8.547, 12.428], [7.334, 5.438, 5.536], [0.918, 10.482, 6.333], [5.293, 10.36, 8.063], [8.407, 6.592, 5.994], [3.147, 2.494, 5.902], [4.642, 4.385, 16.48], [7.334, 7.85, 11.045], [2.041, 4.934, 5.872], [6.105, 4.55, 7.786], [6.341, 0.931, 7.411], [4.731, 10.333, 9.625], [0.314, 2.493, 8.146], [7.405, 8.448, 7.991], [2.7, 1.079, 11.119], [0.814, 1.424, 7.055], [8.409, 8.034, 5.164], [5.873, 8.886, 7.602], [4.81, 5.122, 10.088], [0.693, 5.272, 6.74], [4.65, 9.188, 14.789], [5.634, 2.314, 12.042], [3.574, 0.929, 5.947], [9.287, 2.164, 8.539], [5.483, 2.74, 9.482], [3.861, 0.274, 7.423], [3.632, 9.235, 11.702], [2.281, 0.068, 5.435], [0.559, 9.266, 9.105], [3.199, 7.936, 12.578], [10.221, 5.851, 15.522], [5.874, 5.404, 12.667], [0.446, 6.255, 9.43], [9.211, 1.242, 9.941], [8.754, 4.995, 10.868], [3.312, 10.172, 10.456], [7.872, 6.982, 7.486], [10.147, 10.115, 5.384], [5.003, 0.852, 5.149], [5.76, 7.436, 10.92], [10.49, 7.829, 9.53], [0.218, 3.897, 7.404], [6.552, 2.545, 10.743], [1.896, 3.161, 12.055], [9.927, 5.966, 5.969], [1.153, 6.205, 7.967], [8.079, 6.424, 11.054], [7.592, 0.254, 5.158], [2.019, 9.569, 9.728], [3.555, 4.084, 7.912], [7.673, 1.317, 10.452], [3.617, 6.486, 11.879], [7.593, 3.841, 10.762], [1.395, 2.15, 10.918], [6.264, 4.364, 6.154], [5.106, 6.045, 11.396], [9.91, 10.325, 9.554], [9.652, 5.228, 9.521], [4.898, 4.13, 8.826], [10.304, 1.743, 11.11], [6.743, 2.852, 5.704], [3.355, 4.049, 6.287], [8.628, 6.06, 18.344], [0.94, 9.397, 7.537], [4.732, 4.597, 5.598], [8.635, 9.6, 5.686], [7.584, 8.596, 9.595], [4.551, 9.659, 22.036], [4.183, 8.641, 16.271], [7.682, 8.211, 16.888], [7.075, 0.867, 18.163], [6.681, 2.171, 16.592], [7.32, 0.912, 23.796], [2.022, 9.657, 21.83], [0.78, 2.659, 23.418], [7.32, 7.915, 23.807], [7.748, 3.407, 17.9], [7.319, 4.408, 23.802], [4.876, 4.413, 23.844], [4.776, 0.594, 18.67], [4.876, 7.907, 23.847], [4.555, 2.661, 22.031], [8.1, 7.922, 20.079], [5.348, 2.612, 18.484], [8.451, 4.313, 20.223], [0.738, 7.856, 19.011], [6.101, 6.637, 15.454], [6.025, 2.66, 23.424], [9.798, 9.658, 22.039], [5.438, 4.947, 14.62], [2.844, 5.726, 17.951], [6.998, 2.55, 19.76], [4.878, 0.912, 23.847], [7.271, 6.168, 21.846], [6.023, 9.659, 23.428], [0.054, 4.872, 16.802], [3.082, 7.894, 20.221], [9.776, 0.871, 17.412], [0.774, 6.16, 23.42], [1.644, 2.56, 19.614], [1.951, 9.619, 19.625], [0.669, 4.568, 19.646], [3.437, 7.909, 22.315], [6.019, 6.16, 23.428], [9.185, 9.742, 18.425], [4.282, 7.977, 13.78], [8.684, 7.911, 22.329], [10.458, 2.537, 18.258], [7.269, 9.661, 21.842], [7.174, 5.984, 19.782], [4.554, 6.161, 22.028], [10.132, 4.413, 23.849], [8.507, 1.088, 20.272], [2.073, 7.912, 23.794], [6.674, 3.386, 14.88], [9.8, 6.163, 22.034], [1.968, 6.21, 19.628], [7.436, 9.93, 19.679], [3.249, 0.904, 20.168], [3.44, 4.41, 22.312], [3.193, 4.46, 20.21], [2.486, 2.277, 15.108], [2.026, 2.662, 21.83], [5.647, 6.326, 18.464], [2.073, 4.406, 23.787], [4.448, 4.467, 18.54], [3.442, 0.91, 22.313], [8.688, 4.412, 22.327], [10.133, 0.911, 23.847], [9.802, 2.663, 22.035], [0.778, 9.657, 23.42], [0.775, 0.684, 19.571], [8.69, 0.911, 22.324], [2.073, 0.907, 23.784], [5.932, 4.409, 20.043], [9.428, 7.842, 17.884], [2.024, 6.166, 21.834], [10.131, 7.908, 23.851], [7.275, 2.665, 21.841], [9.548, 4.273, 18.432], [8.467, 1.434, 16.039], [3.673, 2.231, 13.152], [1.016, 5.424, 14.669], [4.846, 1.057, 16.607], [8.819, 5.549, 14.741], [5.746, 7.84, 17.152], [0.825, 0.276, 16.43], [2.415, 4.23, 16.068], [9.684, 4.674, 12.166], [2.74, 2.89, 18.018], [8.828, 3.563, 13.845], [2.796, 0.662, 16.191], [5.696, 9.215, 18.722], [7.704, 7.89, 14.526], [6.227, 9.437, 14.832], [5.93, 0.834, 20.338], [10.064, 7.403, 16.013], [2.992, 10.171, 17.995], [3.601, 4.375, 13.978], [1.634, 5.422, 12.548], [3.648, 10.465, 14.45]]}, "structure_after_r2SCAN": {"cell_angstrom": [10.5, 10.5, 29.0], "elements": "O O O O Si O O Si Si Si O O Si O O O O Si Si O O O O O Si Si O Si O O O O O Si Si Si O Si Si Si Si O O O O O O Si O O O O O O O O O O Si Si Si O O Si O O Si O O O Si O O O O O Hf O O Hf O O O O Hf O O O O O O O Hf O Hf O Hf O O Hf O O Hf Hf Hf Hf O Hf Hf O O Hf O O Hf O O O O O O Hf Hf O Hf O O O O O Hf Hf Hf O O Hf O Hf O O Hf O O O Sn O Dy O O O Sn O Dy O O Sn Sn O Dy O O O O O Dy O", "tags": "1011010000011000100100010110010101111111100011011001010111101110100100012111122221221221111122111222111211122112121221212111211212122222122112221111111111111111111111", "positions_angstrom": [[1.547, 5.75, 10.474], [8.428, 9.501, 7.295], [1.415, 2.592, 9.332], [1.634, 7.853, 12.736], [6.46, 1.243, 5.819], [7.706, 8.733, 12.313], [7.334, 5.438, 5.536], [0.918, 10.482, 6.333], [5.293, 10.36, 8.063], [8.407, 6.592, 5.994], [3.147, 2.494, 5.902], [4.907, 4.765, 16.312], [7.406, 7.93, 10.98], [2.041, 4.934, 5.872], [6.105, 4.55, 7.786], [6.341, 0.931, 7.411], [4.771, 10.415, 9.63], [0.314, 2.493, 8.146], [7.405, 8.448, 7.991], [2.743, 1.237, 11.114], [0.814, 1.424, 7.055], [8.409, 8.034, 5.164], [5.873, 8.886, 7.602], [4.737, 5.175, 10.052], [0.693, 5.272, 6.74], [4.563, 9.535, 14.625], [5.677, 2.422, 12.072], [3.574, 0.929, 5.947], [9.287, 2.164, 8.539], [5.442, 2.753, 9.518], [3.861, 0.274, 7.423], [3.714, 9.463, 11.74], [2.281, 0.068, 5.435], [0.6, 9.303, 9.118], [3.149, 8.161, 12.499], [10.367, 6.42, 15.397], [5.888, 5.645, 12.507], [0.496, 6.267, 9.447], [9.235, 1.273, 9.952], [8.674, 5.027, 10.918], [3.345, 10.326, 10.442], [7.872, 6.982, 7.486], [10.147, 10.115, 5.384], [5.003, 0.852, 5.149], [5.845, 7.531, 10.692], [10.586, 7.849, 9.587], [0.218, 3.897, 7.404], [6.556, 2.593, 10.736], [1.901, 3.311, 12.032], [9.927, 5.966, 5.969], [1.153, 6.205, 7.967], [8.158, 6.507, 11.197], [7.592, 0.254, 5.158], [2.057, 9.67, 9.756], [3.555, 4.084, 7.912], [7.7, 1.393, 10.488], [3.663, 6.766, 11.766], [7.493, 3.956, 10.663], [1.402, 2.261, 10.91], [6.264, 4.364, 6.154], [5.098, 6.223, 11.223], [9.948, 10.354, 9.598], [9.697, 5.234, 9.682], [4.898, 4.13, 8.826], [10.325, 1.821, 11.118], [6.743, 2.852, 5.704], [3.355, 4.049, 6.287], [8.794, 6.809, 18.162], [0.94, 9.397, 7.537], [4.732, 4.597, 5.598], [8.635, 9.6, 5.686], [7.727, 8.636, 9.556], [4.69, 10.41, 21.825], [4.215, 9.18, 16.189], [7.807, 8.96, 16.686], [7.507, 1.624, 17.608], [6.544, 3.025, 16.468], [7.459, 1.664, 23.585], [2.161, 10.408, 21.619], [0.919, 3.41, 23.208], [7.459, 8.666, 23.597], [7.853, 4.208, 17.724], [7.459, 5.159, 23.591], [5.016, 5.164, 23.634], [4.754, 1.318, 18.486], [5.016, 8.658, 23.636], [4.694, 3.412, 21.82], [8.191, 8.673, 19.819], [5.523, 3.269, 18.304], [8.591, 5.068, 20.029], [0.844, 8.53, 18.808], [6.231, 7.203, 15.336], [6.164, 3.411, 23.214], [9.938, 10.41, 21.828], [5.37, 5.625, 14.46], [3.041, 6.363, 17.713], [7.171, 3.316, 19.586], [5.017, 1.663, 23.636], [7.41, 6.919, 21.636], [6.163, 10.41, 23.217], [0.298, 5.638, 16.768], [3.192, 8.623, 19.985], [9.748, 1.672, 17.224], [0.914, 6.911, 23.21], [1.747, 3.23, 19.476], [1.935, 10.279, 19.48], [0.826, 5.262, 19.488], [3.576, 8.66, 22.105], [6.158, 6.911, 23.217], [9.356, 10.462, 18.234], [4.079, 8.162, 13.856], [8.823, 8.662, 22.118], [10.594, 3.258, 18.022], [7.409, 10.412, 21.632], [7.32, 6.735, 19.58], [4.693, 6.913, 21.817], [10.271, 5.164, 23.638], [8.636, 1.85, 20.0], [2.212, 8.664, 23.583], [6.733, 4.075, 14.606], [9.939, 6.914, 21.824], [2.139, 6.899, 19.415], [7.592, 10.665, 19.417], [3.357, 1.646, 19.969], [3.579, 5.162, 22.102], [3.369, 5.234, 20.008], [2.533, 2.749, 15.013], [2.166, 3.413, 21.619], [5.787, 7.041, 18.272], [2.212, 5.158, 23.576], [4.608, 5.166, 18.383], [3.581, 1.661, 22.102], [8.827, 5.163, 22.117], [10.272, 1.662, 23.637], [9.942, 3.414, 21.824], [0.918, 10.408, 23.209], [0.867, 1.414, 19.424], [8.829, 1.662, 22.114], [2.212, 1.659, 23.573], [6.075, 5.131, 19.855], [9.579, 8.579, 17.651], [2.163, 6.917, 21.623], [10.27, 8.659, 23.641], [7.414, 3.416, 21.63], [9.692, 5.006, 18.296], [8.733, 2.703, 15.539], [3.715, 2.47, 13.062], [1.037, 5.785, 14.514], [4.887, 1.725, 16.413], [8.907, 5.986, 14.755], [5.884, 8.558, 16.988], [0.727, 0.839, 16.241], [2.494, 4.713, 15.995], [9.434, 4.501, 12.336], [2.92, 3.537, 17.923], [8.66, 4.107, 14.061], [2.725, 1.095, 16.019], [5.84, 10.021, 18.435], [7.822, 8.439, 14.411], [6.132, 9.81, 14.506], [6.124, 1.547, 19.954], [10.137, 8.006, 15.715], [3.002, 10.8, 17.832], [3.596, 4.85, 13.913], [1.825, 5.591, 12.501], [3.56, 10.826, 14.297]]}, "notes_on_the_results": {"known_limit": "Where our DFT code holds a lanthanide's 4f shell in the core, it uses pslibrary's PAW files with an added f projector. That projector was set by agreement with VASP, so a repeat in VASP isn't wholly independent. "}, "run_times": ["melt and quench of 2 cells with the learned potential PET-MAD, 64 runs (166 atoms): 2,540 to 7,335 s each on 4 vCPUs (AMD EPYC, Intel Xeon).", "r²SCAN relaxation in our DFT code, 127 runs (166 atoms): 110 to 2,167 s each on 16 vCPUs (AMD EPYC, Intel Xeon).", "HSE06 single point in our DFT code, 3 runs (166 atoms): 571 to 743 s each on 16 vCPUs (AMD EPYC)."]}